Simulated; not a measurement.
{"formula": "C11H15NO", "space_group": "P-1", "property": "spin–orbit splittings at the band edges", "method": {"name": "r²SCAN with spin–orbit coupling", "program": "dft", "known_error": "In our tests on 11 semiconductors with no atom heavier than tellurium, r²SCAN's split-off energies were typically 5% under the measured ones (in Carrier and Wei, arXiv:cond-mat/0403409), while its gaps are usually too narrow, and its spin splittings have had only one test against measurement (Sakano et al., arXiv:1205.3005)."}, "notes": ["The bands, and so the gap, were made self-consistent with spin–orbit coupling, with no atom moved.", "The crystal has an inversion, which with time reversal keeps every level twofold, so no band's spins are split.", "Coordinates of k are in the reciprocal axes of the conventional cell.", "The remaining notes are on the crystal's structure and ground state.", "In a crystal of molecules, the gap in r²SCAN+rVV10 was typically 35 to 45% narrower than by G₀W₀ in our tests."], "structure": {"cell": {"a": 4.864, "b": 9.695, "c": 10.447, "alpha": 82.12, "beta": 83.92, "gamma": 77.49}, "sites": [["C", "2i", 0.0063, 0.2022, 0.3012], ["C", "2i", 0.0355, 0.8138, 0.9329], ["C", "2i", 0.0734, 0.1717, 0.5331], ["C", "2i", 0.1435, 0.2221, 0.1638], ["C", "2i", 0.1881, 0.3751, 0.1322], ["C", "2i", 0.2518, 0.2241, 0.6172], ["C", "2i", 0.2867, 0.3647, 0.5972], ["C", "2i", 0.382, 0.1327, 0.7181], ["C", "2i", 0.4256, 0.6783, 0.2216], ["C", "2i", 0.4451, 0.4138, 0.6776], ["C", "2i", 0.4568, 0.819, 0.2018], ["H", "2i", 0.0116, 0.5488, 0.8545], ["H", "2i", 0.0731, 0.9218, 0.9089], ["H", "2i", 0.0701, 0.1954, 0.9697], ["H", "2i", 0.0717, 0.0598, 0.5661], ["H", "2i", 0.1454, 0.7697, 0.4585], ["H", "2i", 0.1906, 0.436, 0.5175], ["H", "2i", 0.2407, 0.7408, 0.933], ["H", "2i", 0.2718, 0.3932, 0.0314], ["H", "2i", 0.3375, 0.3951, 0.1946], ["H", "2i", 0.2984, 0.6409, 0.16], ["H", "2i", 0.3521, 0.1512, 0.1607], ["H", "2i", 0.3855, 0.1879, 0.3747], ["H", "2i", 0.3559, 0.0231, 0.733], ["H", "2i", 0.3551, 0.8912, 0.1238], ["H", "2i", 0.4657, 0.5242, 0.6613], ["O", "2i", 0.2492, 0.7983, 0.678], ["N", "2i", 0.1761, 0.1891, 0.397]], "relaxed_in": "r²SCAN+rVV10", "starting_structure": "a measured one from the Crystallography Open Database"}, "values": {"r²SCAN_gap_without_the_coupling_eV": 4.19, "r²SCAN_gap_with_the_coupling_eV": 4.19, "valence_top_at": "near k = (0.42, 0.25, 0.08)", "conduction_bottom_at": "zone-boundary point k = (0, 0.5, 0)", "valence_spin_splitting_meV": 0, "valence_spin_splitting_coefficient_α_eV_Å": 0, "conduction_spin_splitting_meV": 0, "conduction_spin_splitting_coefficient_α_eV_Å": 0}, "ground_state": {"method": "r²SCAN+rVV10", "program": "dft", "energy_above_hull_meV_per_atom": 106, "magnetic_order": "none"}, "notes_on_the_results": {"notes": ["Without the coupling, neither edge is a threefold level that lies clear of the other bands, so no split-off energy is given.", "The remaining notes are on the crystal's structure and ground state.", "Its volume ends 6% smaller than in the measured structure from which it began. The calculation leaves out thermal and zero-point expansion."]}, "run_times": {"this_property": ["r²SCAN single point, 2 runs (56 atoms): 6 s (20 k-points) and 17 s (96 k-points) on 16 vCPUs (AMD EPYC).", "r²SCAN single point with band energies, 3 runs (56 atoms, 20 k-points): from 11 s (bands at 15 k-points) to 15 s (bands at 68 k-points) on 16 vCPUs (AMD EPYC), summing to 38 s.", "r²SCAN+SOC single point with band energies (56 atoms, 20 k-points, with a search for the band edges over many further k-points): 19 s on 16 vCPUs (AMD EPYC).", "Together these used 21 vCPU-minutes."]}}